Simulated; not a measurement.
{"formula": "Pd2SnSb", "space_group": "P-6m2", "property": "electric field gradients and quadrupole couplings", "method": {"name": "r²SCAN", "program": "our DFT code", "known_error": "In our tests on 74 crystals, 83 quadrupole couplings of various elements lay typically 10% from the measured ones, and within 25% four times in five, though small ones can be far off."}, "notes": ["The gradients are for atoms at rest. Vzz is the tensor's principal value of largest size. A coupling is the size of eQVzz/h, for the isotope's tabulated quadrupole moment Q (Stone, IAEA, INDC(NDS)-0833, 2021).", "Spin–orbit coupling is left out, which can move the gradients at and beside Sn and Sb. In our tests it moved some heavy elements' by next to nothing, and Bi's in Bi₂Se₃ by over half.", "The gradient at Pd is what is left of large parts that cancel. In our repeats of gradients over 0.3 × 10²¹ V/m² that passed our other checks, our DFT code's and VASP's sizes differed by over a quarter at 3 of 36 sites of Pd and 12 of 55 of Pt."], "caution": "Some of these results are doubtful; see the notes after them.", "structure": {"cell": {"a": 4.063, "c": 5.679}, "sites": [["Pd", "2g", 0, 0, 0.25], ["Sn", "1c", "1/3", "2/3", 0], ["Sb", "1f", "2/3", "1/3", 0.5]], "relaxed_in": "r²SCAN", "starting_structure": "a calculated one, made by putting other elements into a structure from the Materials Project or the Crystallography Open Database and relaxing it with the learned potential PET-OMat"}, "values": {"sites": {"Pd": {"Vzz_1e21_V_per_m2": -6.57, "asymmetry": 0.0, "isotope": "105Pd", "quadrupole_coupling_size_MHz": 105, "highest_NQR_line_MHz": 31.5}, "Sn": {"Vzz_1e21_V_per_m2": 6.99, "asymmetry": 0.0}, "Sb": {"Vzz_1e21_V_per_m2": 1.34, "asymmetry": 0.0, "Vzz_axis": "along c", "isotope": "121Sb", "quadrupole_coupling_size_MHz": 17.7, "highest_NQR_line_MHz": 5.3}}}, "ground_state": {"method": "r²SCAN", "program": "our DFT code", "energy_above_hull_meV_per_atom": 0, "magnetic_order": "none"}, "notes_on_the_results": {"notes": ["At Sb, a coarser mesh of k-points changes the gradient by 5%.", "By Löwdin's projections, Sb's p orbital along the axis of Vzz holds 1.10 electrons, and the two across it 1.10 each on average. These counts move charge from anions to cations, so they compare only between sites with like neighbours, and to about 0.03 electron. In our tests an imbalance of under 0.2 electron followed the gradient poorly.", "At Pd and Sn, a coarser mesh of k-points may change the gradient by up to a quarter, or by 0.04 × 10²¹ V/m² where it is small."]}, "run_times": {"this_property": ["Our DFT code, r²SCAN single point with electric field gradients (4 atoms, 15,680 k-points): 20 s on 16 vCPUs (AMD EPYC).", "Our DFT code, r²SCAN single point with electric field gradients (4 atoms, 6,000 k-points): 23 s on 4 vCPUs (AMD EPYC).", "Our DFT code, r²SCAN single point (4 atoms, 3,072 k-points): 23 s on 4 vCPUs (AMD EPYC).", "Together these used 8.4 vCPU-minutes."]}}